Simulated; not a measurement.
{"formula": "Y3NiSn3Ge2", "space_group": "P-62m", "property": "Mössbauer parameters", "of": {"nucleus": "119Sn"}, "method": {"name": "r²SCAN", "program": "dft", "known_error": "In our tests its isomer shifts missed 27 measured ones by 0.12 mm/s on average, and its splittings were typically a quarter off, and too large for tin(II)."}, "notes": ["The parameters are for atoms at rest. Velocities are for the γ ray of 23.87 keV. The splitting has the sign of eQVzz, for the excited level's tabulated quadrupole moment Q of −132 mb (Stone, IAEA, INDC(NDS)-0833, 2021).", "The isomer shift is against CaSnO₃ or SnO₂, from the density at the nucleus by a straight line that is fitted to the measured shifts of 27 sites. How well it ranks similar crystals hasn't been tested.", "Spin–orbit coupling is left out, which can move the gradients at and beside Sn. In our tests it moved some heavy elements' by next to nothing, and Bi's in Bi₂Se₃ by over half."], "values": {"sites": {"Sn": {"isomer_shift_mm_per_s": 2.04, "quadrupole_splitting_mm_per_s": 1.12, "Vzz_1e21_V_per_m2": -13.1, "asymmetry": 0.44, "Vzz_axis": "along c"}}}, "structure": {"cell": {"a": 7.473, "c": 4.126}, "sites": [["Y", "3f", 0.3972, 0, 0], ["Ni", "1a", 0, 0, 0], ["Sn", "3g", 0.7607, 0, 0.5], ["Ge", "2d", "1/3", "2/3", 0.5]], "relaxed_in": "r²SCAN", "starting_structure": "a calculated one from the Alexandria database"}, "ground_state": {"method": "r²SCAN", "program": "dft", "energy_above_hull_meV_per_atom": 108, "magnetic_order": "none"}, "notes_on_the_results": {"notes": ["By Löwdin's projections, Sn's valence shell holds 1.41 s and 2.78 p electrons, of which the p orbital along the axis of Vzz holds 1.08 electrons, and the two across it 0.85 each on average. These counts move charge from anions to cations, so they compare only between sites with like neighbours, and to about 0.03 electron. In our tests such counts followed large changes of a gradient, but not always those of about 10%. In a few test crystals an s electron was worth about +3.6 mm/s of shift, and a p electron −0.4."]}, "run_times": {"this_property": ["r²SCAN single point with electric field gradients (9 atoms, 2,420 k-points): 21 s on 16 vCPUs (AMD EPYC).", "r²SCAN single point with electric field gradients (9 atoms, 1,296 k-points): 1.8 min on 4 vCPUs (Intel Xeon).", "r²SCAN single point (9 atoms, 588 k-points): 89 s on 4 vCPUs (Intel Xeon).", "Together these used 19 vCPU-minutes."]}}